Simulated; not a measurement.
{"formula": "Ca2Au4Ga3Sn", "space_group": "P-4m2", "property": "optical response and colour of a metal", "method": {"name": "r²SCAN", "program": "dft", "known_error": "In our tests on 21 metals, its reflectance near 633 nm missed the measured one by 4 percentage points in the median, but by 19 to 28 in copper, TiN and AuAl₂, and in an earlier test by 38 in VN."}, "notes": ["The spectrum is that of independent particles, without local fields or spin–orbit coupling. The free electrons' damping isn't calculated, but taken as 0.1 eV. The transitions between bands are smeared by 0.1 eV, and their lifetimes, which would smooth peaks and dips, are left out.", "A reflectance is a flat surface's at normal incidence, and the colour is that of its mirror reflection in daylight. They and ε are means over polarisations. The film is free-standing and has that mean ε, and the sunlight is AM1.5G. The sphere is far smaller than the wavelength, and a value for a range is a mean over photon energy.", "r²SCAN puts the filled d bands of Au too high, so any transitions from them begin too low, in a true metal by some tenths of an eV.", "The lowest plasmon is taken as the first energy at which ε₁ rises through zero with an ε₂ under 2, or under 5 if that zero is sharp. The strongest peak of energy loss can lie far higher. Over 8 eV ε₁ often grazes zero, so the plasmon can be many eV wide, and another zero could have counted. Its energy hasn't been tested against measurement."], "values": {"unscreened_plasma_energy_of_free_electrons_eV": 5.49, "least_unscreened_plasma_energy_over_polarisations_eV": 3.87, "polarisation_of_plasmon_and_onset": "across c", "lowest_plasmon_eV": 12.07, "interband_onset_eV": null, "reflectance_percent": {"450 nm": 54, "550 nm": 67, "633 nm": 68, "650 nm": 69}, "permittivity_at_633_nm": {"ε1": -12, "ε2": 16}, "interband_ε2": {"0.5 eV": 65, "0.75 eV": 49, "1 eV": 33, "1.25 eV": 29, "1.5 eV": 27, "2 eV": 15, "3 eV": 7.8, "5 eV": 6.2}, "plasmonic_quality_−ε1/ε2_at_633_nm": 0.78, "colour_CIELAB": {"L*": 85, "a*": -3, "b*": 10, "C*": 10}, "sunlight_absorbed_by_an_opaque_piece_percent": 30, "daylight_through_a_10_nm_film_percent": 30, "width_of_hyperbolic_range_eV": 0.0, "absorption_of_a_small_sphere_in_water_um2_per_um3": {"400 to 700 nm": 24, "700 to 1350 nm": 4.1}, "mean_interband_ε2_from_800_to_2500_nm": 38}, "structure": {"cell": {"a": 4.417, "c": 10.877}, "sites": [["Ca", "2g", 0, 0.5, 0.2387], ["Au", "1a", 0, 0, 0], ["Au", "1b", 0.5, 0.5, 0], ["Au", "2g", 0, 0.5, 0.6486], ["Ga", "1c", 0.5, 0.5, 0.5], ["Ga", "2g", 0, 0.5, 0.8771], ["Sn", "1d", 0, 0, 0.5]], "relaxed_in": "r²SCAN", "starting_structure": "a calculated one from the Alexandria database"}, "ground_state": {"method": "r²SCAN", "program": "dft", "energy_above_hull_meV_per_atom": 16, "magnetic_order": "none"}, "notes_on_the_results": {"notes": ["The free electrons' plasma energy is 5.49 eV (6.1 across c and 3.9 along c). The plasmon is given for light polarised across c, where the crystal conducts best. With the transitions between bands, the lowest plasmon lies at 12.07 eV, where that polarisation's ε₁ rises through zero and ε₂, with the free electrons' part, is 1.2.", "For light polarised across c, the ε₂ of the transitions between bands is already over 1 at 0.3 eV, the lowest energy that is looked at, so no onset is given. A clear window, in which it stays under 1 just above the plasmon, is looked for only where the plasmon lies under 5 eV.", "The absorption of a small sphere of it in water has no strong, clear peak between 0.5 and 5 eV, but rises to 74 μm² per μm³ by 5 eV. The sphere's plasmon needs ε₁ near −3.5 and a small ε₂."]}, "run_times": {"this_property": ["r²SCAN single point with independent-particle optics (10 atoms, 294 k-points, 147-point k-mesh for the optics, 149 bands, k·p interpolation between the k-points): 1.9 min on 4 vCPUs (AMD EPYC)."]}}